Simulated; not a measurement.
{"subject": "A step of wet etching: the Ge–Ge bond of Ge(OH)–Ge at a corner of a ten-atom cage cut from germanium and capped with H, as on a (111) face, attacked in water by OH⁻, with 3 further water molecules", "context": "The cluster is a free molecule that stands for one site of germanium, with no lattice to hold it. The etchant is met in TMAH, KOH and ammonia baths. Clusters and etchants are crossed systematically, so this needn't be a workable etch, and one step's rate isn't a film's etch rate.", "cluster_smiles": "[OH][Ge:1]12[GeH2][GeH]3[GeH2][GeH]([GeH2][GeH]([GeH2]3)[GeH2:2]1)[GeH2]2", "etchant_smiles": "[OH-:3]", "numbered_atoms": "1 is the centre, 2 leaves it, and 3 or an atom like it attacks. Protons on N, O, S and halogens are free to move, so the names are of the starting forms.", "total_charge": -1, "method": {"search": "A learned potential (OrbMol-v2), with a correction for the solvent that we fitted to DFT, searched at random for the complexes, intermediates and saddles, with protons passing directly or by way of the other molecules. It kept only paths on which the named etchant breaks the named bond, though a water may bind the centre too, and which leave the cluster's other bonds whole. So an attack by another of the molecules, on another bond or on a capping group may be faster. Most of that search ran on a quicker network that we taught to copy the potential, which then refined the lowest. All structures are closed shells, so no path by way of radicals, or of the solid's own electrons and holes, was searched.", "structures_and_vibrations": "B3LYP-D4 in PySCF, in a C-PCM continuum of water with SMD's radii (but at least 2 Å for metals), then converged the lowest candidates, followed each saddle downhill to both its ends by relaxations in short steps, and gave the vibrations, by differences of its forces. Its basis is def2-SVP on H to F, and def2-TZVP on heavier atoms without the main groups' f functions, with diffuse functions on N, chalcogens and halogens. Every structure, vibration and energy here is from DFT or beyond. ", "energies": "Final energies are single points by PySCF, in the def2-TZVPD basis with density fitting, in SMD's continuum of water at 25 °C, with SMD18's radii for Br and I and at least 2 Å for each metal. Elements past Kr have def2's scalar-relativistic core potentials, and there is no other relativity, no spin–orbit coupling and no counterpoise correction. The second continuum is C-PCM, with 1.2 times the van der Waals radii (1.32 Å for H, and at least 2.4 Å for metals) and no surface tensions. The values in a vacuum are on the same structures. There most ions with two or more negative charges don't bind their last electrons, which only the basis holds in.", "charges_and_bond_orders": "Charges, Wiberg's bond orders (both in intrinsic atomic orbitals) and frontier levels are ωB97M-V's in SMD. Atoms are numbered by their lines in that point's own structure, and angles are in degrees.", "free_energies": "A free energy adds to each method's energy the zero-point and thermal terms of a rigid rotor and harmonic oscillator, with Grimme's free-rotor entropy for soft modes, at 1 mol/L. Each state is the lowest arrangement that was found for it, with no symmetry number or entropy of conformers, so values are for one bond. Changes of conformer and of hydrogen bonds, the moves of protons away from an intermediate's centre or within the reactants' and products' complexes, and a metal's uptake of water are all taken to be fast.", "barriers_and_rates": "The barrier is the largest rise in free energy along the path, from the separate reactants, their complex, or any intermediate that is reached before that rise's top. B3LYP-D4, with estimated thermal terms, judges which minima off the path are so reached. But where such a minimum seemed deep enough to raise the barrier, and its way in lay within about 30 kJ/mol of that top, ωB97M-V at 25 °C settles it for all methods. Every method's barrier is along the path that is lowest by ωB97M-V, which needn't be its own lowest. Rates are Eyring's, with no tunnelling or recrossing. The continuum is that of pure water at 25 °C at every temperature, which is a rough stand-in for a hot or concentrated bath, and its own entropy is counted in the energy. Bringing molecules together costs a gas's entropy here, so a barrier from the separate reactants probably grows too fast with temperature, by roughly 15 kJ/mol in 100 K, and these rates give no reliable activation energy."}, "known_errors": "These calculations missed their check against measurements, in every method. On 31 measured rates of molecules in water, ωB97M-V's barriers are 13 kJ/mol (17%) off on average, which is over a hundredfold in rate. It orders 49 of 53 clearly different pairs of molecules' rates rightly, but its differences are about as far off as the measured ones are large. Against 19 etch rates of Si, Ge and their compounds, each taken as one site's barrier, it's 27 kJ/mol (30%) off, and orders only 16 of 21 clear pairs rightly, so it doesn't predict selectivities. Its 22 activation energies are 30 kJ/mol (51%) too low on average. No molecule tested an oxidation, fluoride's attack on Si, or any bond of Si or Ge but Si–O, and nothing tested HfO₂, ZrO₂, a low-k film or any III–V compound but AlN. For bonds of Ge, ωB97M-V rightly makes SiGe slower than Si in TMAH, but with a barrier 40 kJ/mol (46%) too high. That of Ge in H₂O₂ is 57 (83%) too high, which wrongly makes it slower than Si there, though it really etches far faster. Water's own path also runs in such a bath, so a barrier above water's doesn't mean that this etchant slows the step. In our own tests, three new searches in place of the one, with an earlier and less thorough way of following them up, moved 102 barriers by 4 kJ/mol (6%) on average, 13 of them by over 10, and by at most 26. Converging and vibrating the structures again in a triple-zeta basis on every atom moved 21 smaller cases' barriers by 1.2 kJ/mol (1.4%) on average, and by at most 4. The forces leave out the grid's response. Adding it, on a finer grid, moved 34 structures' free energies by 0.3 kJ/mol on average (0.4% of a typical barrier), and by at most 3.", "separate_reactants": {"about": "The zero of every level is the cluster alone at 1 mol/L, and the etchant together with its waters at 1 mol/L, each in the continuum.", "cluster": {"centre": "Ge2", "centre's_charge": 0.48, "centre's_neighbours": [{"atoms": "Ge2–Ge10", "group": "GeH₂(Ge), which leaves", "length_ang": 2.448, "bond_order": 0.95, "charge": 0.14}, {"atoms": "Ge2–O1", "group": "OH", "length_ang": 1.857, "bond_order": 0.73, "charge": -0.88, "hydrogen_bonds_accepted": 0, "angle_from_the_leaving_atom": 110}, {"atoms": "Ge2–Ge3", "group": "GeH₂(Ge)", "length_ang": 2.441, "bond_order": 0.97, "charge": 0.16, "angle_from_the_leaving_atom": 111}, {"atoms": "Ge2–Ge11", "group": "GeH₂(Ge)", "length_ang": 2.448, "bond_order": 0.95, "charge": 0.14, "angle_from_the_leaving_atom": 110}], "highest_filled_eV": -8.569, "lowest_empty_eV": 0.676}, "etchant_with_its_waters": {"molecules": "OH⁻ + 3 H₂O", "highest_filled_eV": -9.85}}, "mechanism": "direct: no adduct of the new group was found to lie on the path", "lowest_path_found": [{"point": "the reactants' complex", "molecules": "Ge₁₀H₁₅O⁻ + 4 H₂O", "free_energy_at_25_C_kJ_per_mol": {"ωB97M-V": 14.1, "PBE0-D3(BJ)": 8.6, "r²SCAN-D4": 4.6, "LC-ωPBE-D3(BJ)": 15.4, "ωB97M-V in C-PCM": 9.9}, "energy_without_thermal_terms_by_ωB97M-V_kJ_per_mol": -56.3, "centre": "Ge2", "centre's_charge": 0.5, "centre's_neighbours": [{"atoms": "Ge2–Ge10", "group": "GeH₂(Ge), which leaves", "length_ang": 2.455, "bond_order": 0.93, "charge": 0.11}, {"atoms": "Ge2–O1", "group": "O", "length_ang": 1.792, "bond_order": 0.87, "charge": -0.94, "hydrogen_bonds_accepted": 3, "angle_from_the_leaving_atom": 110}, {"atoms": "Ge2–Ge3", "group": "GeH₂(Ge)", "length_ang": 2.455, "bond_order": 0.93, "charge": 0.12, "angle_from_the_leaving_atom": 108}, {"atoms": "Ge2–Ge11", "group": "GeH₂(Ge)", "length_ang": 2.454, "bond_order": 0.94, "charge": 0.12, "angle_from_the_leaving_atom": 109}]}, {"point": "saddle 1", "what": "Between the two ends of its descents, Ge2–O12 forms and Ge2–Ge10 breaks.", "unstable_mode_per_cm": "21i", "that_mode_mostly_changes": ["Ge2–Ge10"], "free_energy_at_25_C_kJ_per_mol": {"ωB97M-V": 63.2, "PBE0-D3(BJ)": 73.6, "r²SCAN-D4": 70.0, "LC-ωPBE-D3(BJ)": 88.6, "ωB97M-V in C-PCM": 50.2}, "energy_without_thermal_terms_by_ωB97M-V_kJ_per_mol": -5.0, "centre": "Ge2", "centre's_charge": 0.83, "centre's_neighbours": [{"atoms": "Ge2–Ge10", "group": "GeH₂(Ge), which leaves", "length_ang": 3.312, "bond_order": 0.18, "charge": -0.32}, {"atoms": "Ge2–O1", "group": "OH", "length_ang": 1.85, "bond_order": 0.71, "charge": -0.84, "hydrogen_bonds_accepted": 1, "angle_from_the_leaving_atom": 83}, {"atoms": "Ge2–Ge3", "group": "GeH₂(Ge)", "length_ang": 2.446, "bond_order": 0.94, "charge": 0.15, "angle_from_the_leaving_atom": 80}, {"atoms": "Ge2–Ge11", "group": "GeH₂(Ge)", "length_ang": 2.439, "bond_order": 0.95, "charge": 0.16, "angle_from_the_leaving_atom": 80}, {"atoms": "Ge2–O12", "group": "OH", "length_ang": 1.909, "bond_order": 0.6, "charge": -0.82, "hydrogen_bonds_accepted": 2, "angle_from_the_leaving_atom": 178}]}, {"point": "intermediate 1", "what": "an intermediate with the bond broken and a new group on the centre", "molecules": "Ge₁₀H₁₇O₂⁻ + 3 H₂O", "free_energy_at_25_C_kJ_per_mol": {"ωB97M-V": 52.3, "PBE0-D3(BJ)": 61.2, "r²SCAN-D4": 55.8, "LC-ωPBE-D3(BJ)": 78.2, "ωB97M-V in C-PCM": 37.4}, "energy_without_thermal_terms_by_ωB97M-V_kJ_per_mol": -14.9, "centre": "Ge2", "centre's_charge": 0.9, "centre's_neighbours": [{"atoms": "Ge2–Ge10", "group": "GeH₂(Ge), which leaves", "length_ang": 3.768, "bond_order": 0.06, "charge": -0.38}, {"atoms": "Ge2–O1", "group": "OH", "length_ang": 1.836, "bond_order": 0.74, "charge": -0.86, "hydrogen_bonds_accepted": 1, "angle_from_the_leaving_atom": 165}, {"atoms": "Ge2–Ge3", "group": "GeH₂(Ge)", "length_ang": 2.457, "bond_order": 0.92, "charge": 0.12, "angle_from_the_leaving_atom": 81}, {"atoms": "Ge2–Ge11", "group": "GeH₂(Ge)", "length_ang": 2.45, "bond_order": 0.94, "charge": 0.14, "angle_from_the_leaving_atom": 81}, {"atoms": "Ge2–O12", "group": "OH", "length_ang": 1.852, "bond_order": 0.68, "charge": -0.85, "hydrogen_bonds_accepted": 1, "angle_from_the_leaving_atom": 66}]}, {"point": "saddle 2", "what": "Between the two ends of its descents, H32 moves from O12 to Ge10.", "unstable_mode_per_cm": "1332i", "that_mode_mostly_changes": ["O12–H32", "Ge10–H32"], "free_energy_at_25_C_kJ_per_mol": {"ωB97M-V": 93.8, "PBE0-D3(BJ)": 92.5, "r²SCAN-D4": 76.2, "LC-ωPBE-D3(BJ)": 106.0, "ωB97M-V in C-PCM": 80.5}, "energy_without_thermal_terms_by_ωB97M-V_kJ_per_mol": 42.0, "centre": "Ge2", "centre's_charge": 0.91, "centre's_neighbours": [{"atoms": "Ge2–Ge10", "group": "GeH₃(Ge), which leaves", "length_ang": 4.142, "bond_order": 0, "charge": -0.07}, {"atoms": "Ge2–O1", "group": "OH", "length_ang": 1.86, "bond_order": 0.7, "charge": -0.85, "hydrogen_bonds_accepted": 1, "angle_from_the_leaving_atom": 148}, {"atoms": "Ge2–Ge3", "group": "GeH₂(Ge)", "length_ang": 2.456, "bond_order": 0.92, "charge": 0.12, "angle_from_the_leaving_atom": 91}, {"atoms": "Ge2–Ge11", "group": "GeH₂(Ge)", "length_ang": 2.452, "bond_order": 0.93, "charge": 0.13, "angle_from_the_leaving_atom": 90}, {"atoms": "Ge2–O12", "group": "O", "length_ang": 1.793, "bond_order": 0.82, "charge": -0.91, "hydrogen_bonds_accepted": 3, "angle_from_the_leaving_atom": 43}], "other_changing_bonds": [{"atoms": "Ge10–H32", "length_ang": 1.759, "bond_order": 0.63}, {"atoms": "O12–H32", "length_ang": 1.339, "bond_order": 0.31}], "other_imaginary_modes_counted_as_real_per_cm": ["2i"]}, {"point": "the products' complex", "molecules": "Ge₁₀H₁₇O₂⁻ + 3 H₂O", "free_energy_at_25_C_kJ_per_mol": {"ωB97M-V": 30.5, "PBE0-D3(BJ)": 42.1, "r²SCAN-D4": 28.3, "LC-ωPBE-D3(BJ)": 36.3, "ωB97M-V in C-PCM": 34.9}, "energy_without_thermal_terms_by_ωB97M-V_kJ_per_mol": -30.3, "centre": "Ge2", "centre's_charge": 0.94, "centre's_neighbours": [{"atoms": "Ge2–Ge10", "group": "GeH₃(Ge), which leaves", "length_ang": 4.615, "bond_order": 0, "charge": 0.27}, {"atoms": "Ge2–O1", "group": "OH", "length_ang": 1.874, "bond_order": 0.64, "charge": -0.86, "hydrogen_bonds_accepted": 1}, {"atoms": "Ge2–Ge3", "group": "GeH₂(Ge)", "length_ang": 2.459, "bond_order": 0.91, "charge": 0.11}, {"atoms": "Ge2–Ge11", "group": "GeH₂(Ge)", "length_ang": 2.463, "bond_order": 0.89, "charge": 0.08}, {"atoms": "Ge2–O12", "group": "O", "length_ang": 1.755, "bond_order": 0.96, "charge": -1.02, "hydrogen_bonds_accepted": 2}], "imaginary_modes_counted_as_real_per_cm": ["23i"]}], "barrier": {"at_25_C_kJ_per_mol": {"ωB97M-V": 93.8, "PBE0-D3(BJ)": 92.5, "r²SCAN-D4": 76.2, "LC-ωPBE-D3(BJ)": 106.0, "ωB97M-V in C-PCM": 80.5}, "range_over_the_methods_kJ_per_mol": 29.8, "that_range_as_percent_of_ωB97M-V's_barrier": 32, "by_ωB97M-V_it_runs": "from the separate reactants to saddle 2", "its_parts_by_ωB97M-V_kJ_per_mol": {"energy_in_a_vacuum": -55.3, "the_continuum": 97.4, "zero_point_energy": -2.9, "thermal_enthalpy": -0.6, "minus_T_times_entropy": 55.4}, "the_same_rise_by_the_structures'_B3LYP-D4_kJ_per_mol": 98.5}, "rates": [{"celsius": 25, "barrier_by_ωB97M-V_kJ_per_mol": 93.8, "log10_of_the_rate_per_second_with_1_mol_per_L_of_etchant": {"ωB97M-V": -3.6, "PBE0-D3(BJ)": -3.4, "r²SCAN-D4": -0.6, "LC-ωPBE-D3(BJ)": -5.8, "ωB97M-V in C-PCM": -1.3}, "log10_of_the_dilute_rate_constant_from_the_separate_reactants_by_ωB97M-V_L_per_mol_s": -3.6}, {"celsius": 80, "barrier_by_ωB97M-V_kJ_per_mol": 104.4, "log10_of_the_rate_per_second_with_1_mol_per_L_of_etchant": {"ωB97M-V": -2.6, "PBE0-D3(BJ)": -2.4, "r²SCAN-D4": 0.0, "LC-ωPBE-D3(BJ)": -4.4, "ωB97M-V in C-PCM": -0.6}}], "net_reaction": {"about": "That bond's reaction with the neutral reagent, between separate molecules in the continuum with no explicit water, each at 1 mol/L but for water, which is pure. Against eight measured equilibria, ωB97M-V's net reactions are 28 kJ/mol (109%) too favourable for the four in which HF replaces a borate's OH, and 6 (47%) off on average for the rest.", "smiles": "O + [OH][Ge]12[GeH2][GeH]3[GeH2][GeH]([GeH2][GeH]([GeH2]3)[GeH2]1)[GeH2]2 >> [OH][Ge]1([OH])[GeH2][GeH]2[GeH2][GeH]([GeH3])[GeH2][GeH]([GeH2]2)[GeH2]1", "free_energy_at_25_C_kJ_per_mol": {"ωB97M-V": 23.5, "PBE0-D3(BJ)": 36.4, "r²SCAN-D4": 25.7, "LC-ωPBE-D3(BJ)": 28.5, "ωB97M-V in C-PCM": 26.8}, "energy_without_thermal_terms_by_ωB97M-V_kJ_per_mol": 3.0}, "other_saddles_or_held_points": {"about": "These are the structures' own B3LYP-D4 energies, with no thermal terms, above the reactants' complex. None is on the paths above.", "list": [{"between": ["intermediate 1", "an adduct"], "is_a_saddle": false, "energy_kJ_per_mol": 64.5, "changing_bonds_ang": ["Ge–Ge 4.00"]}]}, "starts_in_the_search": 8725, "doubts": ["Some of these results are doubtful; see the notes after them."], "series": ["M(OH)–M′ in a ten-atom cage, as on a (111) face, in which what changes is the elements", "Ge(OH)–Ge at a corner of a ten-atom cage cut from germanium and capped with H, as on a (111) face with each etchant"], "structures_ang": {"the separate cluster": ["O -2.367 -2.558 2.099", "Ge -1.317 -1.378 1.122", "Ge 0.951 -1.684 1.972", "Ge 2.420 -0.168 0.742", "Ge 2.330 -0.697 -1.639", "Ge 0.052 -0.423 -2.472", "Ge -0.673 1.880 -2.111", "Ge -0.597 2.421 0.269", "Ge 1.684 2.134 1.089", "Ge -2.085 0.917 1.492", "Ge -1.434 -1.937 -1.259", "H -3.295 -2.496 1.823", "H 1.393 -3.155 1.782", "H 0.992 -1.381 3.489", "H 3.874 -0.337 1.261", "H 3.290 0.237 -2.418", "H 2.818 -2.147 -1.884", "H 0.004 -0.757 -3.987", "H 0.247 2.848 -2.898", "H -2.108 2.081 -2.660", "H -1.051 3.889 0.486", "H 1.761 2.498 2.593", "H 2.635 3.103 0.343", "H -2.073 1.244 3.006", "H -3.546 1.074 1.003", "H -1.014 -3.411 -1.478", "H -2.891 -1.798 -1.764"], "the reactants' complex": ["O -0.577 1.663 -2.037", "Ge -0.091 0.467 -0.793", "Ge -1.702 -1.383 -0.715", "Ge -1.048 -3.019 0.978", "Ge 1.163 -3.903 0.437", "Ge 2.791 -2.085 0.375", "Ge 2.858 -1.007 2.565", "Ge 0.658 -0.105 3.117", "Ge -0.954 -1.937 3.165", "Ge -0.014 1.522 1.422", "Ge 2.128 -0.445 -1.310", "O -0.132 4.108 -1.281", "O -2.878 4.245 -0.708", "O 0.492 1.159 -4.371", "O -3.169 1.852 -2.145", "H -2.154 1.745 -2.119", "H -3.126 -0.848 -0.403", "H -1.798 -2.077 -2.100", "H -2.076 -4.183 1.020", "H 1.126 -4.634 -0.929", "H 1.585 -4.956 1.492", "H 4.195 -2.659 0.037", "H 3.918 0.123 2.572", "H 3.296 -2.030 3.645", "H 0.713 0.572 4.515", "H -2.356 -1.407 3.558", "H -0.551 -2.970 4.248", "H -1.399 2.116 1.789", "H 0.979 2.715 1.419", "H 3.180 0.694 -1.370", "H 2.127 -1.104 -2.716", "H 0.414 4.050 -0.483", "H -1.903 4.302 -0.834", "H -3.106 3.408 -1.173", "H 1.094 0.417 -4.211", "H 0.081 1.345 -3.464", "H -0.263 3.139 -1.575", "H -3.504 1.112 -1.616"], "saddle 1": ["O -0.019 3.227 0.378", "Ge -0.547 1.475 0.103", "Ge -1.535 0.417 2.073", "Ge -1.202 -2.006 2.067", "Ge -1.121 -2.801 -0.238", "Ge 0.884 -1.980 -1.362", "Ge 2.839 -2.669 -0.066", "Ge 2.752 -1.592 2.132", "Ge 0.846 -2.675 3.221", "Ge 2.193 0.821 1.846", "Ge 0.831 0.451 -1.630", "O -2.100 1.820 -0.953", "O 0.547 4.438 -2.052", "O -1.731 3.260 -3.228", "O -2.821 -0.161 -2.714", "H -0.664 3.709 0.920", "H -3.056 0.734 2.030", "H -0.971 1.082 3.348", "H -2.451 -2.619 2.760", "H -2.416 -2.408 -0.997", "H -1.089 -4.352 -0.242", "H 0.933 -2.583 -2.794", "H 2.854 -4.221 -0.006", "H 4.113 -2.266 -0.859", "H 4.025 -2.081 2.903", "H 0.899 -4.227 3.213", "H 0.715 -2.265 4.713", "H 3.655 1.282 1.382", "H 2.399 1.213 3.385", "H 0.223 0.829 -3.005", "H 2.249 1.057 -1.576", "H -2.858 2.092 -0.412", "H -0.206 4.080 -2.571", "H 0.393 4.060 -1.156", "H -1.897 2.733 -2.404", "H -1.470 2.600 -3.888", "H -2.632 -1.001 -2.268", "H -2.563 0.527 -2.054"], "intermediate 1": ["O 1.578 1.501 2.422", "Ge 0.230 0.672 1.491", "Ge 0.064 1.772 -0.700", "Ge 0.598 0.294 -2.569", "Ge 2.246 -1.353 -1.846", "Ge 1.247 -2.887 -0.234", "Ge -0.788 -3.875 -1.154", "Ge -2.462 -2.147 -1.616", "Ge -1.415 -0.818 -3.388", "Ge -3.069 -0.775 0.387", "Ge 0.705 -1.706 1.833", "O -1.214 1.197 2.525", "O 1.245 4.235 2.093", "O 3.957 0.565 1.400", "O -1.471 3.889 2.281", "H 1.527 2.483 2.318", "H -1.357 2.367 -0.833", "H 1.053 2.965 -0.668", "H 1.225 1.177 -3.683", "H 3.491 -0.650 -1.243", "H 2.760 -2.155 -3.069", "H 2.280 -3.989 0.129", "H -1.306 -4.923 -0.131", "H -0.399 -4.686 -2.422", "H -3.611 -2.921 -2.352", "H -2.372 0.280 -3.927", "H -1.017 -1.669 -4.625", "H -3.936 -1.957 1.039", "H -4.330 -0.112 -0.352", "H 1.884 -1.765 2.836", "H -0.520 -2.338 2.531", "H -1.986 0.740 2.120", "H 0.256 4.191 2.125", "H 1.452 4.368 1.155", "H 3.113 0.921 1.772", "H 3.696 0.157 0.559", "H -1.450 2.899 2.367", "H -1.904 4.054 1.430"], "saddle 2": ["O -1.279 0.817 -3.213", "Ge -0.743 0.414 -1.479", "Ge -2.081 -1.510 -0.745", "Ge -0.835 -3.130 0.588", "Ge 1.330 -3.535 -0.459", "Ge 2.688 -1.514 -0.337", "Ge 2.956 -0.816 1.986", "Ge 0.846 -0.402 3.150", "Ge -0.546 -2.396 2.898", "Ge -0.267 1.676 2.438", "Ge 1.692 0.236 -1.714", "O -1.174 1.865 -0.518", "O 0.286 3.962 -1.233", "O -3.825 2.082 -0.252", "O -0.018 3.197 -3.932", "H -2.245 0.875 -3.278", "H -3.308 -0.978 0.038", "H -2.630 -2.206 -2.017", "H -1.658 -4.449 0.586", "H 1.142 -3.974 -1.933", "H 2.054 -4.699 0.264", "H 4.095 -1.812 -0.929", "H 3.848 0.454 2.020", "H 3.768 -1.922 2.714", "H 1.227 -0.375 4.664", "H -1.951 -2.154 3.514", "H 0.064 -3.584 3.690", "H -1.372 1.814 3.548", "H 0.775 2.746 2.928", "H 2.304 1.615 -1.369", "H 2.001 -0.039 -3.206", "H -0.786 1.770 0.760", "H -0.266 3.174 -0.939", "H 1.194 3.716 -1.001", "H -4.102 1.168 -0.089", "H -2.832 2.015 -0.356", "H -0.488 2.350 -3.759", "H 0.137 3.551 -3.028"], "the products' complex": ["O -0.426 -0.384 -3.187", "Ge -0.830 0.529 -1.601", "Ge -2.230 -1.082 -0.379", "Ge -0.901 -2.961 0.454", "Ge 1.334 -2.904 -0.527", "Ge 2.528 -0.894 0.175", "Ge 2.649 -0.804 2.609", "Ge 0.414 -0.835 3.589", "Ge -0.741 -2.865 2.885", "Ge -0.834 1.163 2.970", "Ge 1.396 1.088 -0.709", "O -1.719 1.936 -2.160", "O -0.196 3.600 -3.425", "O -2.510 3.444 -0.148", "O 0.783 1.432 -4.913", "H 0.112 -1.172 -3.006", "H -3.003 -0.413 0.781", "H -3.296 -1.609 -1.375", "H -1.598 -4.289 0.048", "H 1.223 -2.929 -2.075", "H 2.128 -4.171 -0.120", "H 3.973 -0.944 -0.394", "H 3.407 0.474 3.051", "H 3.458 -2.011 3.147", "H 0.541 -0.835 5.136", "H -2.158 -2.917 3.511", "H 0.030 -4.098 3.420", "H -2.253 1.140 3.583", "H -0.118 2.433 3.483", "H 1.325 2.193 0.369", "H 2.233 1.668 -1.879", "H -0.978 1.283 1.445", "H -0.796 2.959 -2.898", "H 0.465 3.904 -2.786", "H -2.113 3.033 0.635", "H -2.207 2.857 -0.913", "H 0.395 0.726 -4.346", "H 0.514 2.258 -4.450"]}, "notes_on_the_results": {"doubts": ["For saddle 1: the surface is so flat that the vibrations don't confirm it as a saddle."]}, "run_times": ["search by a learned potential (OrbMol-v2) plus a model of solvation (38 atoms): 1,251 s on 32 vCPUs (AMD EPYC).", "convergence of saddles, with the descents to their ends, by B3LYP-D4 in C-PCM water, in PySCF, 2 runs (38 atoms): 5,292 to 9,636 s each on 32 vCPUs (AMD EPYC).", "relaxation of the lowest candidates by B3LYP-D4 in C-PCM water, in PySCF, 4 runs (30 to 38 atoms): 2,154 to 4,109 s each on 32 vCPUs (AMD EPYC, Intel Xeon).", "vibrations by B3LYP-D4 in C-PCM water, in PySCF, 19 runs (27 to 38 atoms): 1,517 to 5,434 s each on 32 vCPUs (AMD EPYC, Intel Xeon).", "search by a learned potential (OrbMol-v2) plus a model of solvation, 3 runs (11 to 30 atoms): 43 to 606 s each on 16 vCPUs (AMD EPYC).", "relaxation of the lowest candidates by B3LYP-D4 in C-PCM water, in PySCF (27 atoms): 428 s on 16 vCPUs (AMD EPYC).", "relaxation of the lowest candidates by B3LYP-D4 in C-PCM water, in PySCF, 2 runs (3 to 11 atoms): 17 to 108 s each on 4 vCPUs (AMD EPYC).", "vibrations by B3LYP-D4 in C-PCM water, in PySCF, 2 runs (3 to 11 atoms): 7 to 101 s each on 4 vCPUs (AMD EPYC).", "search by a learned potential (OrbMol-v2) plus a model of solvation (3 atoms): 10 s on 4 vCPUs (AMD EPYC).", "def2-TZVPD single points in PySCF, in four functionals in SMD water, and in ωB97M-V also in C-PCM and a vacuum, 5 runs (38 atoms): 987 to 2,246 s each on 32 vCPUs (AMD EPYC, Intel Xeon).", "def2-TZVPD single points in PySCF, in four functionals in SMD water, and in ωB97M-V also in C-PCM and a vacuum, 2 runs (27 to 30 atoms): 789 to 1,056 s each on 16 vCPUs (AMD EPYC).", "def2-TZVPD single points in PySCF, in four functionals in SMD water, and in ωB97M-V also in C-PCM and a vacuum, 2 runs (3 to 11 atoms): 18 to 74 s each on 4 vCPUs (AMD EPYC)."]}